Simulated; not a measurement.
{"step": "Al(CH3)2ClF* → Al(CH3)2Cl* + F*", "face": "RuAl(100)", "about": "Part of a network of reactions for the thermal atomic layer deposition of RuAl on itself. The slab was cut from the crystal at rev-vdW-DF2's lattice (a = 2.993 Å), and is 8.8 Å thick, with its lowest 57% of atoms held and Al outermost. In rev-vdW-DF2 it had the lowest surface energy of 8 endings of 5 low-index faces that aren't polar, each in its smallest cell, at chemical potentials midway between those of the film's equilibria with its two neighbouring solids. In rev-vdW-DF2's tests of this slab with Cl, CO and an adatom, a finer k-mesh than the energies' moved an energy of adsorption by up to 0.02 eV (0.9%), a wider cell (where the site was the same) by 0.02 eV (0.9%), and more held layers by 0.02 eV (1.2%), where the percentages are of those energies' mean size.", "method": "Plane-wave PAW DFT in our DFT code. rev-vdW-DF2 made the structures and vibrations, from starts that learned potentials proposed, and r²SCAN+rVV10, optB88-vdW and RPBE are single points on those structures. optB88-vdW is close kin to rev-vdW-DF2, so their agreement shows little, and RPBE has no dispersion, so it binds large fragments too weakly. A star marks what is adsorbed. Each fragment is alone in its cell on a clean face, where a film that grows is crowded and rough. Energies are electronic, with no zero-point energy unless they say so. The slab is Al48Ru36, with its lowest 48 atoms held, in a cell of 1.07 nm² by 25 Å, with a dipole correction. Its k-mesh is 2×2 shifted for structures and 3×3 for energies, which are extrapolated from a Gaussian smearing of 0.2 eV. Each energy had a search for lower electronic states. rev-vdW-DF2's also tested for a magnet, and the other methods have spin only where it found one. Wavenumbers are with the slab held still, so by the reduced mass the stretch of a bond to one of its atoms is too low, by up to about half where that atom is much the lighter. Reactants and products are each at their lowest found, and apart, from runs that aren't among those timed here. For a metal complex that any cycle doses, a whole silane, H2, O2, O3 and N2O, that is only among the forms in which it lands from the gas. Atoms count as bonded within 1.22 times the sum of their covalent radii plus 0.1 Å, and hollows of different stacking aren't told apart.", "search": "The learned potential PET-MAD began 18 scans and 40 guesses with the bonds half made, and refined the lowest, which it also tried at 24 other places. Another learned potential climbed from 32 copies of the lowest tops. DFT tried 1 of the lowest paths, and a lower one may exist. Moves between sites and conformers are taken to be faster than the step. One calculator jumped between all these structures, which is the likely cause of any warning on its trajectory's energy.", "known_errors": ["Against 15 barriers of small molecules on Ru, Rh, Ir and NiAl, derived from measurements (three are those of functionals that match molecular beams, one of them RPBE), the mean absolute error was 0.41 eV (46% of the mean size) in rev-vdW-DF2, 0.50 (55%) in r²SCAN+rVV10, 0.35 (39%) in optB88-vdW and 0.16 (18%) in RPBE. On average rev-vdW-DF2 put the 7 from the gas 0.56 eV (77%) too low, the 5 splittings on the surface 0.29 eV (31%) too low and the 3 recombinations 0.28 eV (22%) too high. In rev-vdW-DF2, 29 differences between them of over 0.2 eV (0.87 on average) were 58% off, and 86% had the right sign. So rev-vdW-DF2 missed our pass mark (0.2 eV and 25%, with differences under 50% off and 85% right in sign). RPBE met it. Trends between faces are barely tested. No measured case had a halogen, a precursor or a large ligand, or was on Mo or a silicide.", "In all 26 whole reactions that were checked against tabulated enthalpies (of metal halides, carbonyls and RuO₄), all four methods put the way from the gaseous precursor to the film too far uphill, by a mean 1.6 to 1.9 eV a molecule (47% to 57% of the mean size). Their spread doesn't show this error, and how it's shared among the steps is unknown.", "A random 162 steps were searched again on PET-MAD alone, about three times as hard and from another seed. In rev-vdW-DF2 its top was over 0.1 eV lower (about 14% of a typical barrier) in 24, and that much higher in 11. Only 10 of the lower ones were converged saddles that lead to the products, and those were at most 0.5 eV lower.", "As a test of the program alone, VASP made r²SCAN+rVV10 single points on the same structures for 1099 steps of smaller fragments without spin. Its barriers differed from our DFT code's by a mean 0.004 eV (0.6% of their mean size), and by at most 0.03."], "outcome": "The top is a saddle that was converged on DFT's forces, with a negative curvature along its mode. DFT relaxations from its two sides gave the structures before and after it. Those could stop at 0.05 eV/Å, so either may be a shelf and no true minimum.", "top_above_the_reactants_eV": {"rev-vdW-DF2": 0.51, "r²SCAN+rVV10": 0.55, "optB88-vdW": 0.59, "RPBE": 0.76, "range": "0.25 eV, 41% of their mean size (0.08 eV without RPBE)"}, "reaction_energy_eV": {"rev-vdW-DF2": 0.22, "r²SCAN+rVV10": 0.26, "optB88-vdW": 0.3, "RPBE": 0.37, "range": "0.15 eV, 52% of their mean size (0.08 eV without RPBE)", "signs": "agree"}, "rates": {"about": "By transition-state theory, at kT/h over the highest in free energy of the top and the two sides, with no tunnelling, diffusion or count of equivalent paths. Where two fragments meet, a constant is per site, and is to be multiplied by both coverages. The adsorbate's atoms vibrate harmonically on a rigid slab, with imaginary modes and those under 50 cm⁻¹ raised to that, which understates the entropy of what is loosely bound.", "°C": [200, 300, 400], "forward": {"rev-vdW-DF2_zero_point_change_to_the_top_eV": -0.01, "rev-vdW-DF2_prefactor_over_the_top_at_300_°C_per_s": "1.4e+11", "log10_rate_constant_per_s": {"rev-vdW-DF2": [5.8, 6.7, 7.4], "r²SCAN+rVV10": [5.4, 6.4, 7.1], "optB88-vdW": [5.0, 6.1, 6.8], "RPBE": [3.2, 4.5, 5.5], "range": [2.6, 2.2, 1.9], "range_without_RPBE": [0.8, 0.6, 0.6]}}, "backward": {"rev-vdW-DF2_zero_point_change_to_the_top_eV": -0.01, "rev-vdW-DF2_prefactor_over_the_top_at_300_°C_per_s": "1.7e+12", "log10_rate_constant_per_s": {"rev-vdW-DF2": [9.2, 9.7, 10.1], "r²SCAN+rVV10": [9.2, 9.7, 10.1], "optB88-vdW": [9.2, 9.8, 10.1], "RPBE": [8.1, 8.9, 9.4], "range": [1.1, 0.9, 0.7], "range_without_RPBE": [0.0, 0.1, 0.0]}}}, "in_rev-vdW-DF2": {"apart": {"Al(CH3)2ClF*": "Cl to 1 Al; F to 1 Al", "Al(CH3)2Cl*": "Al to 4 Al and 1 Ru; C to 1 Al; Cl to 1 Al", "F*": "F to 1 Al"}, "along_the_path": {"before": {"eV_against_the_top_on_the_structures_mesh": -0.5, "parting_Al1–F11_Å": 1.93, "bonded": "Al to 4 Al and 1 Ru; C to 1 Al; Cl to 1 Al; F to 1 Al"}, "top": {"eV_against_the_top_on_the_structures_mesh": 0.0, "parting_Al1–F11_Å": 3.17, "bonded": "Al to 4 Al and 1 Ru; C to 1 Al; Cl to 1 Al; F to 2 Al"}, "after": {"eV_against_the_top_on_the_structures_mesh": -0.05, "parting_Al1–F11_Å": 3.45, "bonded": "Al to 4 Al and 1 Ru; C to 1 Al; Cl to 1 Al; F to 2 Al"}}, "at_the_top": {"bonds_to_the_slab_Å": {"Al1–Ru(s)": [2.61], "Al1–Al(s)": [2.62, 2.79, 2.9, 3.01], "C6–Al(s)": [2.29], "Cl10–Al(s)": [2.35], "F11–Al(s)": [1.81, 2.32]}, "own_bonds_Å": {"Al1–C2": 1.98, "Al1–C6": 2.11, "Al1–Cl10": 2.38}, "bader_charge_e": -1.27, "bader_charges_e": {"Al1": 2.11, "C2": -0.7, "C6": -0.88, "Cl10": -0.89, "F11": -0.94}, "work_function_eV": {"clean": 3.36, "with_it": 3.93}, "d_band_centre_of_the_bonded_atoms_when_clean_eV": -1.24, "largest_move_of_a_slab_atom_Å": 0.47, "wavenumbers_cm-1": "81i 79 90 107 136 145 160 171 185 193 199 216 276 302 414 442 519 611 636 660 675 1180 1194 1381 1392 1395 1400 2906 2908 2953 2969 3010 3011", "structure_Å": "Al1 0.00 0.00 1.81; C2 -0.60 -1.33 3.15; H3 -1.67 -1.56 3.09; H4 -0.04 -2.28 3.05; H5 -0.39 -0.95 4.17; C6 -0.64 1.89 2.49; H7 -1.69 1.73 2.79; H8 -0.54 2.97 2.26; H9 0.01 1.77 3.37; Cl10 2.27 0.23 2.50; F11 -3.16 -0.02 1.62; Ru(s) -0.03 -0.19 -0.79; Al(s) 2.23 0.22 0.15; Al(s) -2.30 -0.61 0.15; Al(s) 0.43 -2.40 0.05; Al(s) -0.48 2.01 0.20; Al(s) -4.51 0.99 0.03"}}, "run_times": ["a search for a fragment's poses with the learned potential PET-MAD (95 atoms): 497 s on 16 vCPUs (Intel Xeon).", "a search for a step's saddles with the learned potential PET-MAD (95 atoms): 2,673 s on 16 vCPUs (Intel Xeon).", "rev-vdW-DF2 search for a saddle and its ends in our DFT code, with the learned potential PET-MAD choosing the steps (95 atoms): 310 s on 16 vCPUs (AMD EPYC).", "rev-vdW-DF2 relaxation of a slab in our DFT code (84 atoms): 28 s on 16 vCPUs (AMD EPYC).", "rev-vdW-DF2 single point on a slab in our DFT code, with a search for lower electronic states, 3 runs (84 to 95 atoms): 19 to 564 s each on 16 vCPUs (AMD EPYC, Intel Xeon).", "r²SCAN+rVV10 single point on a slab in our DFT code, with a search for lower electronic states, 2 runs (84 to 95 atoms): 89 to 124 s each on 16 vCPUs (AMD EPYC).", "optB88-vdW single point on a slab in our DFT code, with a search for lower electronic states, 2 runs (84 to 95 atoms): 42 to 48 s each on 16 vCPUs (AMD EPYC).", "RPBE single point on a slab in our DFT code, with a search for lower electronic states, 2 runs (84 to 95 atoms): 21 to 83 s each on 16 vCPUs (AMD EPYC, Intel Xeon).", "searches for saddles and their ends with a learned potential, and not DFT (95 atoms): 21 s on one shared H100.", "rev-vdW-DF2 force constants of an adsorbate by finite differences in our DFT code, 2 runs (95 atoms): 814 to 946 s each on 16 vCPUs (Intel Xeon)."]}